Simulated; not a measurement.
{"formula": "CsTl2PuI6", "space_group": "R3", "property": "relaxed structure and formation energy", "method": {"name": "r²SCAN+U (U = 1 eV on Pu)", "program": "dft", "known_error": "On 18 oxides and halides of Np and Pu in our tests, each left out of the fit of its elements' energies, it missed measured formation enthalpies by 0.04 eV per atom on average, but, partly against estimated enthalpies, it put some halides 0.05 to 0.27 too low."}, "notes": ["A learned potential took the relaxation's first steps, and DFT finished it. No distortion of lower symmetry was looked for, except any that an order of spins or orbitals brings, so the crystal may be unstable against one.", "The values with spin–orbit coupling rest on a further run, with no atom moved and the spins started along c. All the others leave it out.", "The hull is built from a list of measured and predicted phases of these elements, in the same method. Most of those were relaxed by a learned potential and then loosely by DFT, which in a few left the potential's cell as it was.", "The energies of the metals with a U, and of O₂, F₂ and Cl₂, each have a shift that is fitted to measured formation enthalpies.", "The density takes Pu's mass number as 244.", "A label such as Tl1 counts that element's sites, in the structure's order.", "The formation energy is relative to bcc Cs, hcp Tl, Pu's fitted energy and solid I₂.", "Our list of phases has no other structure of this formula, so none was compared.", "The moments on plutonium are the spins alone, without the orbital moment, which opposes the spin and is usually as large or larger. The real moments on plutonium, and their order, may be quite different, or they may vanish. With five 5f electrons plutonium's real moment is about 1 μB at most, and with six it is zero, so a larger spin here doesn't mean a larger real moment.", "Plutonium has no stable isotope, so this crystal is radioactive.", "The formation energy isn't corrected for spin–orbit coupling.", "In our tests on NpO₂ and PuO₂, the gap in r²SCAN+U was 0.9 to 1.4 eV too narrow (against the measured gaps in McCleskey et al., J. Appl. Phys. 113, 013515, 2013).", "r²SCAN+U can choose the wrong magnetic order, or give one to a crystal that really has none."], "caution": "Some of these results are doubtful; see the notes after them.", "values": {"formation_energy_eV_per_atom": -1.248, "energy_above_hull_meV_per_atom": 24, "band_gap_eV": 1.55, "gap_is_direct": false, "least_direct_gap_eV": 1.57, "density_g_per_cm3": 4.98, "volume_Å3_per_atom": 51.63, "magnetic_order": "ferromagnetic", "kind_of_order_is_decided_in_this_method": false, "net_moment_μB_per_formula_unit": 5.0, "band_gap_with_spin_orbit_eV": 1.63, "dimensions_of_bonding": 3, "is_polar": true, "nearest_neighbours_Å": {"Pu–I": 3.12, "Tl–I": 3.44, "Cs–I": 3.79}, "neighbours": {"Cs": "6 I (3 at 3.79 and 3 at 3.95 Å) [CsI₆ octahedron, angles 82 to 105°]", "Tl1": "6 I (3 at 3.44 and 3 at 3.57 Å) [TlI₆ octahedron, angles 75 to 98°]", "Tl2": "6 I at 3.53 Å [TlI₆ octahedron, angles 74 to 103°]", "Pu": "6 I (3 at 3.12 and 3 at 3.14 Å) [PuI₆ octahedron, angles 85 to 98°]", "I1": "1 Pu at 3.12 Å, 2 Tl at 3.53 and 3.57 Å and 1 Cs at 3.95 Å", "I2": "1 Pu at 3.14 Å, 2 Tl at 3.44 and 3.53 Å and 1 Cs at 3.79 Å"}, "lowest_mixture_of_other_formulas": [{"formula": "Tl3PuI6", "space_group": "P2_1/c", "share_of_atoms": 0.5, "formation_energy_eV_per_atom": -1.055, "structure_is_from": "Alexandria"}, {"formula": "Cs2PuI5", "space_group": "Pnma", "share_of_atoms": 0.4, "formation_energy_eV_per_atom": -1.673, "structure_is_from": "Alexandria"}, {"formula": "TlI", "space_group": "Cmcm", "share_of_atoms": 0.1, "formation_energy_eV_per_atom": -0.754, "structure_is_from": "the Materials Project"}], "energy_above_that_mixture_meV_per_atom": 24}, "structure": {"cell": {"a": 8.758, "c": 23.315}, "sites": [["Cs", "3a", 0, 0, 0], ["Tl", "3a", 0, 0, 0.1924], ["Tl", "3a", 0, 0, 0.7118], ["Pu", "3a", 0, 0, 0.5179], ["I", "9b", 0.0455, 0.3639, 0.11], ["I", "9b", 0.0802, 0.7123, 0.2693]], "relaxed_in": "r²SCAN+U (U = 1 eV on Pu)", "before_relaxation": {"source": "a calculated one from the Alexandria database", "space_group": "R3", "cell": {"a": 8.764, "c": 23.642}, "sites": [["Cs", "3a", 0, 0, 0], ["Tl", "3a", 0, 0, 0.1933], ["Tl", "3a", 0, 0, 0.7112], ["Pu", "3a", 0, 0, 0.5173], ["I", "9b", 0.0469, 0.3649, 0.1104], ["I", "9b", 0.0806, 0.7085, 0.2681]]}}, "notes_on_the_results": {"notes": ["Through its 6 I, Tl1 shares edges with 3 Pu, and corners with 6 Tl (Tl–I–Tl 119 to 146°). Through its 6 I, Tl2 shares a face with 1 Pu, and corners with 6 Tl (Tl–I–Tl 119 to 146°) and 3 Pu. Through its 6 I, Pu shares a face with 1 Tl, edges with 3 Tl, and corners with 3 Tl. That count leaves out Cs.", "The magnetic order is undecided, since the lowest states are too close to rank with confidence. The spins lie 8.7 Å or more apart and hardly couple, so they would be paramagnetic at all but the lowest temperatures.", "The gap depends on the order: in r²SCAN+U and on the same k-points, another state, with opposed spins and no net moment, has a gap that is 0.06 eV wider.", "An order of the f orbitals strains the crystal by up to 0.4% and shifts atoms by up to 0.03 Å, which is averaged out in the structure that is given.", "Occupations of the f shells' natural orbitals, out of 1 for each spin, with U = 1 eV on Pu: Pu, majority 1.00 × 4, 0.99, 0.09, 0.08 and minority 0.04 × 2, 0.03, 0.01 × 3, 0.00. These 5f orbitals are found without spin–orbit coupling, which would mix them, so the real states are combinations of them.", "The electrons with a U may settle in several states, and this is the lowest that a search found in this cell. The orbitals with a U have less symmetry than the starting structure, and the atoms were free to follow.", "The band gap is indirect, from Γ to the zone-boundary point k = (0.5, 0, 0.5). Both edges of the gap belong to the majority spin. The least direct gap within one spin lies at Γ. Here k is in the reciprocal axes of the conventional cell."]}, "run_times": {"relaxation_and_ground_state": ["The learned potential PET-OMat, first guess at the structure, which DFT may not use (10 atoms): 9 s on 4 vCPUs (Intel Xeon).", "r²SCAN+U single point, 12 runs (10 atoms, spin-polarised): from 82 s (12 k-points, light settings) to 25 min (3×3×3 k-mesh) on 4 vCPUs (Intel Xeon), summing to 53 min.", "r²SCAN+U single point, 7 runs (20 atoms, 12 k-points, spin-polarised, light settings): 17 to 58 s each on 16 vCPUs, summing to 4.8 min.", "r²SCAN+U search for the lowest filling of the orbitals, 3 runs (10 atoms, spin-polarised, light settings): from 1.9 min to 4.2 min (both of those: 8 k-points) on 4 vCPUs, summing to 8.8 min.", "r²SCAN+U relaxation, 6 runs (spin-polarised): from 1.9 min (10 atoms, 3×3×3 k-mesh, 3 steps) to 19 min (20 atoms, 40 k-points, 2 steps) on 16 vCPUs, summing to 62 min.", "r²SCAN+U single point with band energies, 3 runs (10 atoms, spin-polarised): from 65 s (3×3×3 k-mesh, bands at 18 k-points) to 4.8 min (80 k-points, bands at 119 k-points) on 16 vCPUs (Intel Xeon), summing to 9.6 min.", "r²SCAN+U+SOC single point with band energies (10 atoms, 3×3×3 k-mesh, bands at 18 k-points): 14 min on 16 vCPUs (Intel Xeon).", "Together these used 28 vCPU-hours."]}}